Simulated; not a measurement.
{"formula": "Ba6As3P", "space_group": "P2_1/c", "property": "effective masses", "method": {"name": "r²SCAN+rVV10 without spin–orbit coupling or phonons, as the bare bands' conductivity masses, averaged over each edge's carriers at 300 K", "program": "The DFT code and BoltzTraP2 26.3.1", "known_error": "In our tests against HSE06 with spin–orbit coupling, r²SCAN's mean masses were 8% off for the electrons of 12 semiconductors and 13% off for the holes of nine, which were mostly too light."}, "notes": ["A carrier's mass is the harmonic mean over directions.", "The distance to the next band is the least at one k-point, among the states within 0.1 eV of the edge."], "caution": "The crystal's structure or ground state is in some doubt; see the notes after the results.", "values": {"electron_mass_mₑ": 0.29, "electron_masses_by_direction_mₑ": {"along b": 0.31, "across that direction": 0.28}, "electron_density_of_states_mass_mₑ": 0.27, "effective_density_of_conduction_states_at_300_K_per_cm3": 3.6e+18, "conduction_bottom_at": "Γ", "distance_to_the_next_conduction_band_eV": 0.71, "hole_mass_mₑ": 1.8, "hole_masses_by_direction_mₑ": {"along b": 1.1, "along a": 1.4, "normal to the ab plane": 9.0}, "hole_density_of_states_mass_mₑ": 1.8, "effective_density_of_valence_states_at_300_K_per_cm3": 6.1e+19, "valence_top_at": "Γ", "distance_to_the_next_valence_band_eV": 0.0}, "structure": {"cell": {"a": 8.101, "b": 8.629, "c": 13.994, "beta": 125.21}, "sites": [["Ba", "4e", 0.1012, 0.0836, 0.2528], ["Ba", "4e", 0.2619, 0.6833, 0.0746], ["Ba", "4e", 0.3931, 0.1871, 0.074], ["As", "2a", 0, 0, 0], ["As", "4e", 0.2775, 0.077, 0.7508], ["P", "2d", 0.5, 0, 0.5]], "relaxed_in": "r²SCAN+rVV10", "starting_structure": "a calculated one from the Alexandria database"}, "ground_state": {"method": "r²SCAN+rVV10", "program": "dft", "energy_above_hull_meV_per_atom": 61, "magnetic_order": "none"}, "notes_on_the_results": {"notes": ["The remaining notes are on the crystal's structure and ground state.", "At its size, the gap in r²SCAN+rVV10 is typically 20 to 40% too narrow, by our tests, and can be under half the real one."]}, "run_times": {"this_property": ["r²SCAN+rVV10 single point with band energies, 6 runs (20 atoms, 36 k-points): from 16 s (bands at 25 k-points) to 57 s (bands at 320 k-points) on 16 vCPUs (AMD EPYC), summing to 4.5 min.", "BoltzTraP2, band interpolation and Boltzmann transport (20 atoms, 12 bands, 545 irreducible k-points): 16 s on 4 vCPUs (AMD EPYC).", "Together these used 73 vCPU-minutes."]}}